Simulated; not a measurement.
{"formula": "C19H18OS", "space_group": "P-1", "property": "Bader charges", "method": {"name": "r²SCAN+rVV10, with Bader's analysis of the density", "program": "our DFT code", "known_error": "In our tests on over 100 crystals, our DFT code's and VASP's mean charges of an element differed by 0.01 e in the median, and by about 0.3 e at most, in perchlorates, where our DFT code's match a calculation with all the electrons."}, "notes": ["Sites are numbered by element in the order of the structure's list, and are given only where an element's atoms differ by 0.05 e or more.", "A Bader charge is not an oxidation state: in a salt it's usually smaller, and in an alloy it also counts how the atoms share the space.", "Our own script averages the atoms' charges, and gives any maximum of the density on a bond between two like atoms of a non-metal or metalloid to those atoms.", "The remaining notes are on the crystal's structure and ground state.", "In a crystal of molecules, the gap in r²SCAN+rVV10 was typically 35 to 45% narrower than by G₀W₀ in our tests."], "values": {"mean_charges_e": {"C": 0.01, "H": 0.05, "O": -1.15, "S": 0.12}, "charges_of_unlike_sites_e": {"C1": -0.01, "C2": 0.45, "C3": -0.14, "C4": -0.17, "C5": 0.46, "C6": -0.04, "C7": -0.02, "C8": 0.0, "C9": -0.03, "C10": -0.04, "C11": -0.04, "C12": 0.01, "C13": -0.01, "C14": -0.04, "C15": -0.04, "C16": -0.03, "C17": -0.04, "C18": -0.04, "C19": -0.01, "H1": 0.06, "H2": 0.08, "H3": 0.02, "H4": 0.06, "H5": 0.03, "H6": 0.05, "H7": 0.05, "H8": 0.06, "H9": 0.07, "H10": 0.01, "H11": 0.04, "H12": 0.04, "H13": 0.03, "H14": 0.02, "H15": 0.05, "H16": 0.05, "H17": 0.04, "H18": 0.05}, "mean_basin_volumes_Å3": {"C": 10.3, "H": 6.6, "O": 13.7, "S": 25.7}}, "structure": {"cell": {"a": 5.493, "b": 10.176, "c": 13.783, "alpha": 109.77, "beta": 96.11, "gamma": 91.31}, "sites": [["C", "2i", 0.009, 0.1058, 0.4056], ["C", "2i", 0.0703, 0.0022, 0.6843], ["C", "2i", 0.1603, 0.3949, 0.5655], ["C", "2i", 0.1926, 0.1869, 0.3813], ["C", "2i", 0.2154, 0.1223, 0.2774], ["C", "2i", 0.2289, 0.2431, 0.7915], ["C", "2i", 0.2286, 0.7323, 0.0077], ["C", "2i", 0.2478, 0.1192, 0.7087], ["C", "2i", 0.2475, 0.5234, 0.2325], ["C", "2i", 0.2691, 0.1172, 0.1007], ["C", "2i", 0.2806, 0.7347, 0.8286], ["C", "2i", 0.3588, 0.1559, 0.2062], ["C", "2i", 0.371, 0.7714, 0.9335], ["C", "2i", 0.3934, 0.3571, 0.8107], ["C", "2i", 0.4021, 0.1529, 0.0324], ["C", "2i", 0.3959, 0.774, 0.3311], ["C", "2i", 0.4119, 0.7704, 0.7596], ["C", "2i", 0.4402, 0.1118, 0.6481], ["C", "2i", 0.4178, 0.6484, 0.2504], ["H", "2i", -0.0264, 0.4054, 0.5342], ["H", "2i", 0.0551, 0.8762, 0.5201], ["H", "2i", 0.0324, 0.7195, 0.981], ["H", "2i", 0.0806, 0.2504, 0.8386], ["H", "2i", 0.0561, 0.5491, 0.2242], ["H", "2i", 0.0921, 0.06, 0.0736], ["H", "2i", 0.1013, 0.68, 0.8007], ["H", "2i", 0.1616, 0.3224, 0.6082], ["H", "2i", 0.2394, 0.4965, 0.6182], ["H", "2i", 0.2843, 0.6336, 0.016], ["H", "2i", 0.2598, 0.8113, 0.0853], ["H", "2i", 0.2724, 0.4859, 0.2985], ["H", "2i", 0.2482, 0.7812, 0.3786], ["H", "2i", 0.2801, 0.437, 0.1633], ["H", "2i", 0.3307, 0.1199, 0.9507], ["H", "2i", 0.3322, 0.7456, 0.6796], ["H", "2i", 0.3733, 0.4536, 0.8737], ["H", "2i", 0.4624, 0.0149, 0.586], ["O", "2i", 0.0548, 0.0067, 0.2378], ["S", "2i", 0.3558, 0.3399, 0.4637]], "relaxed_in": "r²SCAN+rVV10", "starting_structure": "a measured one from the Crystallography Open Database"}, "ground_state": {"method": "r²SCAN+rVV10", "program": "our DFT code", "energy_above_hull_meV_per_atom": 150, "magnetic_order": "none"}, "notes_on_the_results": {"notes": ["The remaining notes are on the crystal's structure and ground state.", "Its volume ends 8% smaller than in the measured structure from which it began. The calculation leaves out thermal and zero-point expansion."]}, "run_times": {"this_property": ["Our DFT code, r²SCAN+rVV10 single point with Bader charges (78 atoms, 72 k-points): 78 s on 16 vCPUs (Intel Xeon)."]}}